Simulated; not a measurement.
{"formula": "BiRuSe", "space_group": "P2_1/c", "property": "Seebeck coefficient against doping and temperature", "of": {"carriers": "electrons"}, "method": {"name": "Boltzmann equation at a constant relaxation time, on HSE06's bands with spin–orbit coupling, as our own script fitted them to its levels and r²SCAN's", "program": "The DFT code and BoltzTraP2 26.3.1", "known_error": "In our tests on 16 doped crystals with gaps under 1 eV in r²SCAN, it missed 66 measured coefficients by 20 μV/K in the median, and nine in ten by under 70."}, "notes": ["BoltzTraP2 interpolated the bands from 526 k-points that symmetry leaves distinct, and misses further points near the edges by about 1 meV.", "Each mass is that of one parabolic band with as many electrons and the same conductivity or Seebeck coefficient. Those are of the electrons alone, and count the undoped crystal's own among them.", "The values without an axis are for grains of all orientations side by side. In so low a symmetry the axes are the conductivity's principal ones, which are found anew at each doping and temperature.", "While one sign of carrier conducts, the coefficient depends on how the relaxation time changes with energy, and not on its length. The second set of values has scattering in proportion to the density of states, which in doped crystals missed measurements by more, nearly always falling short, and sometimes had the wrong sign.", "Doping only moves the Fermi level in the static crystal's bands, which is crude at 10²¹ per cm³. Phonon drag and polarons are left out, and whether the crystal can be so doped or so heated isn't calculated.", "The remaining notes are on the crystal's structure and ground state.", "Without spin–orbit coupling, the gap in r²SCAN of a compound of Pb, Bi or Po can be far wider than the real one, as it is in PbTe and Bi₂Te₃."], "caution": "Some of these results are doubtful; see the notes after them.", "structure": {"cell": {"a": 6.55, "b": 6.444, "c": 6.568, "beta": 113.34}, "sites": [["Bi", "4e", 0.145, 0.1375, 0.3749], ["Ru", "4e", 0.2966, 0.5123, 0.3024], ["Se", "4e", 0.3524, 0.6356, 0.6761]], "relaxed_in": "r²SCAN", "starting_structure": "a calculated one, made by putting other elements into a structure from the Materials Project or the Crystallography Open Database and relaxing it with the learned potential PET-OMat"}, "values": {"net_doping_per_cm3": [1e+18, 1e+19, 1e+20, 1e+21], "seebeck_coefficient_microvolt_per_K": {"300 K": [-506, -309, -127, -48], "600 K": [-600, -406, -218, -89], "900 K": [-249, -456, -283, -127]}, "seebeck_coefficient_with_scattering_by_density_of_states_microvolt_per_K": {"300 K": [-472, -275, -85, -2], "600 K": [-536, -340, -146, -10], "900 K": [-280, -378, -196, -34]}, "seebeck_coefficient_by_axis_microvolt_per_K": {"best conducting": {"300 K": [-498, -300, -131, -50], "600 K": [-606, -411, -223, -92], "900 K": [-371, -467, -286, -126]}, "second": {"300 K": [-508, -311, -116, -44], "600 K": [-585, -391, -204, -82], "900 K": [-238, -441, -268, -117]}, "third": {"300 K": [-538, -340, -151, -48], "600 K": [-625, -434, -242, -95], "900 K": [-23, -463, -308, -148]}}, "conductivity_over_relaxation_time_1e18_per_ohm_m_s": {"300 K": [0.044, 0.45, 4.5, 37], "600 K": [0.043, 0.43, 4.2, 33], "900 K": [0.095, 0.38, 3.6, 28]}, "conductivity_over_relaxation_time_by_axis_1e18_per_ohm_m_s": {"best conducting": {"300 K": [0.06, 0.6, 6.1, 53], "600 K": [0.059, 0.59, 5.8, 47], "900 K": [0.12, 0.53, 5.0, 40]}, "second": {"300 K": [0.059, 0.59, 5.7, 38], "600 K": [0.053, 0.52, 4.9, 34], "900 K": [0.11, 0.43, 4.0, 28]}, "third": {"300 K": [0.014, 0.14, 1.7, 19], "600 K": [0.017, 0.17, 1.8, 16], "900 K": [0.058, 0.17, 1.7, 14]}}, "undoped_seebeck_coefficient_microvolt_per_K": {"600 K": 8, "900 K": -52}, "undoped_seebeck_coefficient_with_scattering_by_density_of_states_microvolt_per_K": {"600 K": -43, "900 K": -134}, "undoped_seebeck_coefficient_by_axis_microvolt_per_K": {"best conducting": {"600 K": 1, "900 K": -213}, "second": {"600 K": -222, "900 K": -40}, "third": {"600 K": 372, "900 K": 190}}, "undoped_conductivity_over_relaxation_time_1e18_per_ohm_m_s": {"600 K": 0.0033, "900 K": 0.086}, "undoped_conductivity_over_relaxation_time_by_axis_1e18_per_ohm_m_s": {"best conducting": {"600 K": 0.0039, "900 K": 0.099}, "second": {"600 K": 0.0036, "900 K": 0.098}, "third": {"600 K": 0.0024, "900 K": 0.061}}, "undoped_carriers_of_each_sign_per_cm3": {"600 K": 3.9e+16, "900 K": 1.3e+18}, "fermi_level_above_the_conduction_band_bottom_eV": {"300 K": [-0.09, -0.03, 0.06, 0.26], "600 K": [-0.24, -0.11, 0.02, 0.24], "900 K": [-0.36, -0.23, -0.04, 0.2]}, "conductivity_mass_in_electron_masses": {"300 K": [0.64, 0.63, 0.62, 0.77], "600 K": [0.66, 0.66, 0.67, 0.87], "900 K": [0.77, 0.77, 0.79, 1.0]}, "seebeck_mass_in_electron_masses": {"300 K": [1.1, 1.1, 1.0, 1.6], "600 K": [1.2, 1.2, 1.2, 1.6], "900 K": [1.3, 1.3, 1.4, 1.6]}, "highest_power_factor_over_relaxation_time_1e10_W_per_m_K2_s": {"300 K": 8.7, "600 K": 27, "900 K": 45}, "doping_at_that_power_factor_per_cm3": {"300 K": 6e+20, "600 K": 6e+20, "900 K": 7e+20}, "seebeck_coefficient_at_that_power_factor_microvolt_per_K": {"300 K": -60, "600 K": -111, "900 K": -144}, "with_a_coefficient_of_at_least_100_microvolt_per_K": {"highest_power_factor_over_relaxation_time_1e10_W_per_m_K2_s": {"300 K": 7.3}, "doping_at_that_power_factor_per_cm3": {"300 K": 9e+19}, "seebeck_coefficient_at_that_power_factor_microvolt_per_K": {"300 K": -135}}, "gap_of_these_bands_eV": 0.8}, "ground_state": {"method": "r²SCAN", "program": "dft", "energy_above_hull_meV_per_atom": 0, "magnetic_order": "none"}, "notes_on_the_results": {"notes": ["The bands are r²SCAN's, corrected by a fit to HSE06's own levels at 51 k-points. Near the edges the fit misses a point that is left out of it by about 15 meV, on average.", "The bands have a gap of 0.80 eV, against a gap of 0.46 eV in r²SCAN with spin–orbit coupling. HSE06 was made self-consistent on a thin k-mesh, which can widen a narrow gap by about 0.05 eV.", "Within 0.3 eV of their bottom, the conduction bands have minima at the zone-boundary point k = (0.5, 0.5, −0.5) (one valley) and at a point near k = (0.6, 0.5, −0.37) (2 valleys, 0.13 eV higher). Here k is in the reciprocal axes of the conventional cell. Valleys with a barrier of under 15 meV between them count as one.", "The undoped crystal's own electrons and holes change the coefficient by 10 μV/K or more up to 10¹⁹ per cm³ at 900 K, and the second set's often at heavier doping and lower temperature too. Those values hang on the gap, and on giving electrons and holes the same relaxation time.", "The undoped values hang on the gap, and the coefficient above all on the assumption that electrons and holes have the same relaxation time. At 600 K the two sets disagree even in its sign, so the bands alone don't settle it. At 600 K they hold only for a perfect crystal, since a real one's defects can outnumber so few carriers. At 300 K the gap is too wide for the sums to give them.", "The highest power factor is sought among the dopings of 10¹⁷ to 10²¹ per cm³ that give the coefficient the carriers' own sign, and leave the Fermi level within 0.5 eV of the gap. At 300 K its coefficient is under 100 μV/K in size, so the carriers' own conduction of heat would leave a poor thermoelectric."]}, "run_times": {"this_property": ["r²SCAN+SOC single point with band energies, 11 runs (12 atoms, 72 k-points): from 20 s (bands at 9 k-points) to 81 s (bands at 64 k-points) on 16 vCPUs (AMD EPYC), summing to 7.9 min.", "Gaussian-process model of a hybrid's correction to the bands, 4 runs: 2 to 3 s each on 4 vCPUs (Intel Xeon), summing to 11 s.", "HSE06+SOC single point with band energies, 6 runs (12 atoms, 20 k-points, light settings): from 53 s to 2.4 min (both of those: bands at 6 k-points) on 32 vCPUs, summing to 8.3 min.", "BoltzTraP2, band interpolation and Boltzmann transport (12 atoms, 12 bands, 526 irreducible k-points): 5 s on 4 vCPUs (Intel Xeon).", "BoltzTraP2, band interpolation and search for valleys (12 atoms, 12 bands, 526 irreducible k-points): 4 s on 4 vCPUs (Intel Xeon).", "Together these used 6.6 vCPU-hours."]}}